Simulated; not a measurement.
{"formula": "In2O3", "crystal": "In2O3", "space_group": "Ia-3", "property": "how much a point defect lowers the lattice thermal conductivity", "of": {"defect": "Pd on In's site", "site": "8a (0, 0, 0)", "charge": 1, "unpaired_electrons": 0, "guest's_distance_from_that_site_in_r²SCAN_Å": 0.0, "masses_amu": {"Pd": 106.4, "In": 114.8}, "1e20_per_cm3_as_percent_of_the_atoms": 0.13}, "series": ["Defects on In's site in In2O3, at a charge of +1, as scatterers of heat", "Pd on In's site in In2O3, at each charge, as a scatterer of heat", "Pd on In's site in different crystals, at a charge of +1, as a scatterer of heat"], "method": {"programs": "VASP 6.6.1 for the forces, phono3py 4.13 for three-phonon scattering and the Boltzmann equation, FourPhonon 1.3 for four-phonon scattering, and our own scripts for the sum over the three lowest branches, isotope scattering (by Tamura's formula), relaxations, force constants and T-matrix", "steps": ["The defect's spin and starting structure were taken from a separate search of ours in VASP, among several structures. By that search's energies in r²SCAN, set against HSE06's band edges, this is its stable charge for Fermi levels from 0 to 2.02 eV above the valence-band top, in a gap of 2.61 eV.", "It was relaxed in r²SCAN in supercells of 80 and 160 sites, and from r²SCAN's structure in HSE06 and in PBEsol in 80, each at that method's own lattice constants, in a uniform background charge. Its distances and stretching constants are given for the large supercell in r²SCAN, and for the small one in the other two.", "In each of those, force constants were calculated for the guest and its first neighbours, and for any far-moved or spin-bearing atoms and their neighbours, by moves of ±0.02 Å, with symmetry used for equivalent atoms. In r²SCAN's small supercell that was done for the nearest 13 atoms, out to about the second neighbours, and every method takes the outer ones' part from there. HSE06 and PBEsol take the change from the small supercell to the large one from r²SCAN. Further out, to about 9 Å, the change in the force constants comes from the defect's strain and the pure crystal's third-order constants.", "Each phonon's rate of scattering is the T-matrix's, which holds to all orders for one defect in an endless crystal (after Mingo and others, 2010). It's averaged over the defect's orientations, multiplied by the concentration, and added to the phonon's other rates. A rate that is given for a frequency is a weighted mean over the phonons within about 12% of it, each scaled to it as the fourth power (or within about 20% and as the square, for the pure crystal's). So near a sharp resonance it can be far from the rate at that very frequency. Mass and bonds interfere, so their separate parts don't add up to the whole. A resonance here is a frequency at which one scattering channel's phase shift rises through an odd multiple of π/2, where that channel scatters as strongly as it can. It may be sharp or very broad, and is counted only if the shift goes on by at least 0.1π before it falls back. The shifts are found with the crystal's spectrum smoothed over about 0.2% of its highest frequency, so a resonance that needs a sharper feature of that spectrum, such as a flat band's edge, isn't counted. In 200 tests on coarser grids of frequencies and wavevectors, 96% gave the same result within 3%. In the others the lowest resonance moved by up to 60%, or was found on only one grid.", "The pure crystal was relaxed in each method, at 0 K and with no thermal expansion. HSE06's was relaxed in r²SCAN with the hybrid's change in the forces and stress added, as found in a supercell of 80 atoms.", "Its harmonic force constants come from moving each atom by ±0.02 Å, in r²SCAN in a supercell of 160 atoms. HSE06's and PBEsol's are those, plus the method's own difference from r²SCAN in 80 atoms. Each supercell has one k-point, away from Γ, and a cutoff of 420 eV. The dipoles' long-range part has VASP's Born charges in PBEsol, and the electronic permittivity in r²SCAN from our DFT code. It's multiplied by 1.06 in HSE06 and 0.88 in PBEsol, as fitted to their distant force constants.", "Its third- and fourth-order constants were fitted to the forces in small, randomly shaken supercells, in r²SCAN and in PBEsol. HSE06 has no fit of its own. It takes r²SCAN's, with the third order multiplied by 1.03, the ratio of the two methods' cubic forces in one shaken supercell.", "The conductivity is the lattice's alone, with three-phonon, four-phonon and natural isotope scattering, and is a mean over directions unless one is named. Relaxation times were summed over a mesh of 343 wavevectors, except in the three lowest branches, which our own script summed over 6,000 distinct ones that crowd towards Γ. There the three- and four-phonon rates are interpolated, with the three-phonon ones near Γ calculated on meshes two and four times as fine. For longer waves than were calculated, both are taken to fall as the square of the frequency. What the full solution of the Boltzmann equation adds to the relaxation times' result was taken from a mesh of 125 wavevectors, and the tunnelling between branches was added."], "known_error": "This method missed our pass mark against measurements at 300 K. For 11 impurities that give few free carriers, r²SCAN's added thermal resistivity is typically off by a factor of 1.6, either way, where the mark was 1.5. The worst three are off by 2.5 to 3, and the conductivity itself typically by 22%. Of 21 pairs of their samples that differ clearly, 15 are in the right order. A twelfth impurity gave no result. No oxide is in that check. It's much worse for dopants that give free carriers. For five in Si, 3C-SiC and GaN, the measured added resistivity is typically four times r²SCAN's, and can be far more, probably because the carriers' own scattering is left out. So these values aren't those of a crystal with that many free carriers. The change in the force constants is cut off beyond the nearest atoms, in every method alike. Against r²SCAN's own forces for a frozen sound wave, on ten dopants, that put the bonds' part of the scattering off by about 10% in the middle of the acoustic band, and by a typical factor of 1.5 (2.7 at worst) at the lowest frequencies tested, either way. Against published calculations of 12 defects, r²SCAN's added resistivity is within 40% for nine. For three shallow dopants it's about two to four times smaller than theirs, which we haven't explained."}, "results": {"r²SCAN": {"mean_conductivity_at_300_K_without_free_carriers_W_per_m_K": {"pure": 12.9, "1e17 per cm³": 12.9, "1e18 per cm³": 12.9, "1e19 per cm³": 12.8, "1e20 per cm³": 12.2, "1e21 per cm³": 9.32}, "defects_per_cm3_that_lower_it_by": {"a tenth": 2.2e+20, "half": "over 1e21"}, "with_1e20_defects_per_cm3": {"fall_at_300_K_percent": 5.1, "added_thermal_resistivity_at_300_K_m_K_per_kW": 4.1, "conductivity_at_300_K_with_part_of_the_scattering_W_per_m_K": {"the change of mass alone": 12.9, "the change of the bonds alone": 12.2}, "other_conductivities_W_per_m_K": {"at 200 K": {"pure": 22.4, "with_defects": 20.4}, "at 400 K": {"pure": 9.29, "with_defects": 8.96}, "at 600 K": {"pure": 6.12, "with_defects": 5.99}, "with boundaries that limit free paths to 20 nm, at 300 K": {"pure": 3.85, "with_defects": 3.66}, "with boundaries that limit free paths to 100 nm, at 300 K": {"pure": 6.41, "with_defects": 6.04}, "with boundaries that limit free paths to 1000 nm, at 300 K": {"pure": 10.1, "with_defects": 9.57}}, "below_which_half_of_the_heat_is_carried_by_relaxation_times_at_300_K": {"frequency_THz": {"pure": 1.6}, "free_path_nm": {"pure": 140}}, "mean_scattering_rates_of_phonons_at_300_K_per_ns": {"0.5 THz": {"by_the_defects": 0.018, "by_their_mass_alone": 8.4e-05, "by_their_bonds_alone": 0.018, "in_the_pure_crystal": 4.0}, "1 THz": {"by_the_defects": 0.24, "by_their_mass_alone": 0.0014, "by_their_bonds_alone": 0.24, "in_the_pure_crystal": 14}, "1.5 THz": {"by_the_defects": 1.0, "by_their_mass_alone": 0.0075, "by_their_bonds_alone": 1.0, "in_the_pure_crystal": 30}, "2 THz": {"by_the_defects": 3.1, "by_their_mass_alone": 0.029, "by_their_bonds_alone": 3.1, "in_the_pure_crystal": 52}, "3 THz": {"by_the_defects": 21, "by_their_mass_alone": 0.47, "by_their_bonds_alone": 21, "in_the_pure_crystal": 110}, "4 THz": {"by_the_defects": 35, "by_their_mass_alone": 0.54, "by_their_bonds_alone": 34, "in_the_pure_crystal": 190}}}, "lowest_resonance": {"frequency_THz": 4.0}, "the_guest's_neighbours": [{"to": "6 O", "distance_Å": 2.04, "stretching_constant_eV_per_Å2": 7.6}], "In's_neighbours_in_the_pure_crystal": [{"to": "6 O", "distance_Å": 2.19, "stretching_constant_eV_per_Å2": 4.3}], "principal_stiffnesses_against_moving_that_atom_alone_eV_per_Å2": {"Pd": [28.9, 35.3, 35.3], "In in the pure crystal": [10.5, 19.1, 19.1]}}, "HSE06": {"mean_conductivity_at_300_K_without_free_carriers_W_per_m_K": {"pure": 12.3, "1e17 per cm³": 12.3, "1e18 per cm³": 12.3, "1e19 per cm³": 12.2, "1e20 per cm³": 11.7, "1e21 per cm³": 9.08}, "defects_per_cm3_that_lower_it_by": {"a tenth": 2.5e+20, "half": "over 1e21"}, "with_1e20_defects_per_cm3": {"fall_at_300_K_percent": 4.7, "added_thermal_resistivity_at_300_K_m_K_per_kW": 4.0, "conductivity_at_300_K_with_part_of_the_scattering_W_per_m_K": {"the change of mass alone": 12.3, "the change of the bonds alone": 11.7}, "other_conductivities_W_per_m_K": {"at 200 K": {"pure": 21.1, "with_defects": 19.4}, "at 400 K": {"pure": 8.93, "with_defects": 8.64}, "at 600 K": {"pure": 5.99, "with_defects": 5.87}, "with boundaries that limit free paths to 20 nm, at 300 K": {"pure": 3.85, "with_defects": 3.67}, "with boundaries that limit free paths to 100 nm, at 300 K": {"pure": 6.29, "with_defects": 5.95}, "with boundaries that limit free paths to 1000 nm, at 300 K": {"pure": 9.77, "with_defects": 9.26}}, "below_which_half_of_the_heat_is_carried_by_relaxation_times_at_300_K": {"frequency_THz": {"pure": 1.6}, "free_path_nm": {"pure": 130}}, "mean_scattering_rates_of_phonons_at_300_K_per_ns": {"0.5 THz": {"by_the_defects": 0.015, "by_their_mass_alone": 7.9e-05, "by_their_bonds_alone": 0.015, "in_the_pure_crystal": 4.2}, "1 THz": {"by_the_defects": 0.21, "by_their_mass_alone": 0.0013, "by_their_bonds_alone": 0.21, "in_the_pure_crystal": 14}, "1.5 THz": {"by_the_defects": 0.94, "by_their_mass_alone": 0.007, "by_their_bonds_alone": 0.93, "in_the_pure_crystal": 32}, "2 THz": {"by_the_defects": 2.8, "by_their_mass_alone": 0.027, "by_their_bonds_alone": 2.8, "in_the_pure_crystal": 55}, "3 THz": {"by_the_defects": 21, "by_their_mass_alone": 0.43, "by_their_bonds_alone": 20, "in_the_pure_crystal": 120}, "4 THz": {"by_the_defects": 35, "by_their_mass_alone": 0.58, "by_their_bonds_alone": 35, "in_the_pure_crystal": 210}}}, "lowest_resonance": {"frequency_THz": 4.1}, "the_guest's_neighbours": [{"to": "6 O", "distance_Å": 2.02, "stretching_constant_eV_per_Å2": 7.8}], "In's_neighbours_in_the_pure_crystal": [{"to": "6 O", "distance_Å": 2.18, "stretching_constant_eV_per_Å2": 4.2}], "principal_stiffnesses_against_moving_that_atom_alone_eV_per_Å2": {"Pd": [31.6, 37.6, 37.6], "In in the pure crystal": [10.6, 19.2, 19.2]}}, "PBEsol": {"mean_conductivity_at_300_K_without_free_carriers_W_per_m_K": {"pure": 12.2, "1e17 per cm³": 12.2, "1e18 per cm³": 12.2, "1e19 per cm³": 12.1, "1e20 per cm³": 11.6, "1e21 per cm³": 8.7}, "defects_per_cm3_that_lower_it_by": {"a tenth": 2.1e+20, "half": "over 1e21"}, "with_1e20_defects_per_cm3": {"fall_at_300_K_percent": 5.3, "added_thermal_resistivity_at_300_K_m_K_per_kW": 4.6, "conductivity_at_300_K_with_part_of_the_scattering_W_per_m_K": {"the change of mass alone": 12.2, "the change of the bonds alone": 11.6}, "other_conductivities_W_per_m_K": {"at 200 K": {"pure": 21.1, "with_defects": 19.2}, "at 400 K": {"pure": 8.81, "with_defects": 8.48}, "at 600 K": {"pure": 5.85, "with_defects": 5.72}, "with boundaries that limit free paths to 20 nm, at 300 K": {"pure": 3.67, "with_defects": 3.48}, "with boundaries that limit free paths to 100 nm, at 300 K": {"pure": 6.1, "with_defects": 5.73}, "with boundaries that limit free paths to 1000 nm, at 300 K": {"pure": 9.62, "with_defects": 9.05}}, "below_which_half_of_the_heat_is_carried_by_relaxation_times_at_300_K": {"frequency_THz": {"pure": 1.5}, "free_path_nm": {"pure": 130}}, "mean_scattering_rates_of_phonons_at_300_K_per_ns": {"0.5 THz": {"by_the_defects": 0.022, "by_their_mass_alone": 9.1e-05, "by_their_bonds_alone": 0.022, "in_the_pure_crystal": 4.2}, "1 THz": {"by_the_defects": 0.3, "by_their_mass_alone": 0.0015, "by_their_bonds_alone": 0.29, "in_the_pure_crystal": 14}, "1.5 THz": {"by_the_defects": 1.2, "by_their_mass_alone": 0.0084, "by_their_bonds_alone": 1.2, "in_the_pure_crystal": 31}, "2 THz": {"by_the_defects": 3.6, "by_their_mass_alone": 0.033, "by_their_bonds_alone": 3.6, "in_the_pure_crystal": 56}, "3 THz": {"by_the_defects": 25, "by_their_mass_alone": 0.61, "by_their_bonds_alone": 25, "in_the_pure_crystal": 120}, "4 THz": {"by_the_defects": 39, "by_their_mass_alone": 0.6, "by_their_bonds_alone": 38, "in_the_pure_crystal": 190}}}, "lowest_resonance": {"frequency_THz": 4.6}, "the_guest's_neighbours": [{"to": "6 O", "distance_Å": 2.03, "stretching_constant_eV_per_Å2": 7.8}], "In's_neighbours_in_the_pure_crystal": [{"to": "6 O", "distance_Å": 2.19, "stretching_constant_eV_per_Å2": 4.2}], "principal_stiffnesses_against_moving_that_atom_alone_eV_per_Å2": {"Pd": [28.9, 35.4, 35.4], "In in the pure crystal": [9.8, 18.2, 18.2]}}}, "agreement": "At 300 K, 1e20 of these defects per cm³ lower the mean conductivity by 5.1% in r²SCAN, 4.7% in HSE06 and 5.3% in PBEsol. So the methods agree closely on the added resistivity, whose largest value is 1.16 times the smallest. Beside that of the In that it replaces, the guest's mean stiffness is 104% higher in r²SCAN, 118% higher in HSE06 and 116% higher in PBEsol. In every method the change of the bonds alone scatters more than that of mass. The lowest resonance is at 4.0 THz in r²SCAN, 4.1 THz in HSE06 and 4.6 THz in PBEsol.", "structure": {"host": {"cell_in_Å": {"r²SCAN": {"a": 10.176}, "HSE06": {"a": 10.151}, "PBEsol": {"a": 10.17}}, "sites_in_r²SCAN": [["In", "8a", 0.0, 0.0, 0.0], ["In", "24d", 0.2838, 0.0, 0.25], ["O", "48e", 0.0954, 0.1402, 0.6321]], "starting_structure": "a measured one from the Crystallography Open Database"}, "the_guest's_place_in_r²SCAN_as_fractions_of_the_cell": [0.0, 0.0, 0.0], "nearby_atoms_in_r²SCAN_in_Å_from_the_guest_with_x_along_a_and_y_in_the_plane_of_a_and_b": [["Pd", 0.0, 0.0, 0.0], ["O", 0.88, -1.32, -1.29], ["O", -1.29, 0.88, -1.32], ["O", -1.32, -1.29, 0.88], ["O", -0.88, 1.32, 1.29], ["O", 1.29, -0.88, 1.32], ["O", 1.32, 1.29, -0.88], ["In", 2.19, 0.02, -2.54], ["In", -2.19, -0.02, 2.54], ["In", -2.54, 2.19, 0.02], ["In", 2.54, -2.19, -0.02], ["In", 0.02, -2.54, 2.19], ["In", -0.02, 2.54, -2.19]]}, "notes": {"on all the methods": ["These values are for this defect alone, spread at random, with no clusters or precipitates. The higher concentrations may be far more than the crystal can dissolve.", "A charged defect comes with free carriers or with other defects that balance its charge, and their own scattering is left out, as is any heat that carriers conduct. For a shallow dopant, the free carriers can scatter more than the dopant does.", "The charge's pull on the ions is included only within the supercell. In 16 tests in r²SCAN, carrying it on to 11 Å by Coulomb's law typically raised the added resistivity by about 10% (from −4 to +21%), so it's probably a little low here, unless other charges screen that pull. The rates at the lowest frequencies typically rose by half, and at most nearly threefold, while some others fell. In 56 more tests it moved the lowest resonance by over 10% in about a tenth, and at most by a factor of two.", "Spin–orbit coupling is left out.", "In r²SCAN, the added resistivity at 1e20 per cm³ changes by 2.9% without the finest mesh of wavevectors, by relaxation times, and by 14% if the second neighbours' own force constants come from the strain alone.", "The pure crystal's own force constants and scattering rates were calculated once beforehand, in 3,267 core-hours, which the runs below leave out.", "VASP prints its BRMIX warning once in a charged cell's first, rough run, since that starts from neutral atoms' density. That one is harmless."]}, "run_times": ["r²SCAN relaxation in VASP (80 atoms): 860 s on 16 vCPUs (AMD EPYC).", "r²SCAN force constants in VASP (80 atoms): 2,139 s on 16 vCPUs (AMD EPYC).", "the change in the force constants, and the supercell's stability, 4 runs: 2 to 3 s each on 4 vCPUs (AMD EPYC, Intel Xeon).", "r²SCAN relaxation in VASP (160 atoms): 1,651 s on 32 vCPUs (AMD EPYC).", "r²SCAN force constants in VASP, 2 runs (160 atoms): 2,393 to 4,502 s each on 32 vCPUs (AMD EPYC).", "the T-matrix, and the Boltzmann equation in phono3py, 3 runs: 261 to 297 s each on 16 vCPUs (AMD EPYC, Intel Xeon).", "the scattering's phase shifts, for any resonances, 3 runs: 109 to 117 s each on 16 vCPUs (AMD EPYC).", "HSE06 relaxation in VASP (80 atoms): 1,449 s on 32 vCPUs (Intel Xeon).", "HSE06 force constants in VASP, 2 runs (80 atoms): 1,567 to 2,647 s each on 32 vCPUs (AMD EPYC, Intel Xeon).", "PBEsol relaxation in VASP (80 atoms): 266 s on 16 vCPUs (AMD EPYC).", "PBEsol force constants in VASP (80 atoms): 777 s on 16 vCPUs (AMD EPYC)."]}